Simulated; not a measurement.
{"fragment": "CF3", "formula": "CF3", "covered_by": "O*, 6 in the cell, or 6.0 a nm²", "face": "Rh(111)", "about": "Part of a network of reactions for the thermal atomic layer deposition of Rh on itself. The slab was cut from the crystal at rev-vdW-DF2's lattice (a = 3.811 Å), and is 6.6 Å thick, with its lowest 50% of atoms held. In rev-vdW-DF2's tests of this slab with Cl, CO and an adatom, a finer k-mesh than the energies' moved an energy of adsorption by up to 0.01 eV (0.6%), a wider cell (where the site was the same) by 0.04 eV (2.1%), and more held layers by 0.06 eV (3.0%), where the percentages are of those energies' mean size. The clean slab has no moment in rev-vdW-DF2, but r²SCAN+rVV10 has a magnetic state that is 3 meV an atom lower, which isn't used.", "method": "Plane-wave PAW DFT in our DFT code. rev-vdW-DF2 made the structures and vibrations, from starts that learned potentials proposed, and r²SCAN+rVV10, optB88-vdW and RPBE are single points on those structures. optB88-vdW is close kin to rev-vdW-DF2, so their agreement shows little. RPBE has no dispersion, so it binds large fragments too weakly, to the slab and to each other. A star marks what is adsorbed. Energies are electronic, with no zero-point energy unless they say so. PET-MAD ran with D3 dispersion. The slab is Rh64, with its lowest 32 atoms held, in a cell of 1.01 nm² by 22.5 Å, with a dipole correction. Its k-mesh is 2×2 shifted for structures and 3×3 shifted for energies, which are extrapolated from a Gaussian smearing of 0.2 eV. Each energy had a search for lower electronic states. rev-vdW-DF2's also tested for a magnet, and the other methods have spin only where it found one. In a bond or a structure the slab's atoms are marked (s) and the layer's (l), and z is from the slab's highest atom under the layer alone. Atoms count as bonded within 1.22 times the sum of their covalent radii plus 0.1 Å, and hollows of different stacking aren't told apart. Wavenumbers are with the slab held still, so by the reduced mass the stretch of a bond to one of its atoms is too low, by up to about half where that atom is much the lighter. The layer is held still too, so the stretch of a heavy atom's bond to one of its light atoms can be several times too low. The layer's copies are spectators, and whatever the equation names is added to them. Every structure has that same count, which stay whole on the slab but are arranged anew, and its energy is taken against the layer alone, as its own search arranged it, which needn't be the lowest way. What is added can squeeze the spectators into the rest of a small cell, which can cost more than on a wide face at this coverage. Only a metal atom that is added, bare or in a complex, may bond to spectators, and not if one of its ligands is their like. Any other bond to one counts as another species, and so as another step. Whether such a layer would form, or last at a process's temperature, isn't tested here.", "the_layer_alone_in_rev-vdW-DF2": {"copies_by_their_bonds": {"O to 3 Rh": 6}}, "known_errors": ["Against 9 binding energies of H, O and small molecules on Ru, Rh and Ir, derived from measurements, the mean absolute error was 0.33 eV (29% of the mean size) in rev-vdW-DF2, 0.49 (43%) in r²SCAN+rVV10, 0.33 (29%) in optB88-vdW and 0.29 (25%) in RPBE. In rev-vdW-DF2, all of them were too strong. RPBE's error is mostly that of NH₃ and two alkanes, which it binds too weakly or not at all. In rev-vdW-DF2, 7 differences between them of over 0.2 eV (0.61 on average) were 25% off, and 100% had the right sign. So rev-vdW-DF2 missed our pass mark (0.2 eV and 25%, with differences under 50% off and 85% right in sign). Trends between faces are barely tested. No measured case had a halogen, a precursor or a large ligand, or was on Mo or a compound.", "That check is of clean faces. Among spectators only two values were checked, water's binding among O on Ru and CO's barrier to burning among O on Rh (with 0.44 of a layer, against the measured 0.5), and the mean absolute error was 0.18 eV (20% of the mean size) in rev-vdW-DF2, 0.33 (37%) in r²SCAN+rVV10, 0.18 (21%) in optB88-vdW and 0.27 (30%) in RPBE. These are too few for a pass.", "A lower arrangement may exist. A fragment that is no step's reactant has seldom had such a start.", "Of 161 random states and tops on covered faces, a search twice as long from another seed found one lower by over 0.1 eV for 29 (18%), by 1.12 eV at most, and only a higher one for 25. It found one for 1 of the 2 that had none.", "In 14 random cases with no spin in the narrower cells, VASP's r²SCAN+rVV10 gave the saddles' heights over their two ends within 0.008 eV of this program's on average (1.0% of their mean size), and 0.04 eV at worst."], "search": "The learned potential PET-MAD relaxed 72 starts, and then 32 changes to the lowest. Some were set aside, as it bonded to a spectator (4 starts). Another learned potential relaxed the lowest again. DFT relaxed 4 of the proposed structures.", "reaction": "3 HF(g) + CH4(g) → CF3* + 3.5 H2(g)", "its_energy_eV": {"covered": {"rev-vdW-DF2": 2.23, "r²SCAN+rVV10": 2.11, "optB88-vdW": 2.09, "RPBE": 3.28, "range": "1.19 eV, 49% of their mean size (0.14 eV without RPBE)", "signs": "agree"}, "clean": {"rev-vdW-DF2": 2.1, "r²SCAN+rVV10": 2.0, "optB88-vdW": 1.96, "RPBE": 2.98}}, "rise_from_the_clean_face_eV": {"rev-vdW-DF2": 0.13, "r²SCAN+rVV10": 0.11, "optB88-vdW": 0.13, "RPBE": 0.29, "range": "0.18 eV, 109% of their mean size (0.02 eV without RPBE)", "signs": "agree"}, "in_rev-vdW-DF2": {"bonded": "C to 1 Rh", "bonded_on_the_clean_face": "C to 1 Rh", "bonds_to_the_slab_Å": {"C2–Rh(s)": [2.05]}, "own_bonds_Å": {"F1–C2": 1.36, "C2–F3": 1.36, "C2–F4": 1.36}, "bader_charge_e": -0.23, "bader_charges_e": {"F1": -0.62, "C2": 1.62, "F3": -0.62, "F4": -0.62}, "work_function_eV": {"the_layer_alone": 6.18, "with_it": 6.48}, "wavenumbers_cm-1": "69 71 72 218 225 225 497 498 691 968 1003 1006", "to_the_nearest_spectators_Å": ["F3–O(l) 3.01", "F3–O(l) 3.02", "F4–O(l) 3.05"], "structure_Å": "F1 0.00 0.00 2.59; C2 0.00 -1.26 2.07; F3 -1.09 -1.89 2.60; F4 1.09 -1.89 2.59; Rh(s) -0.01 -1.27 0.03; O(l) -2.63 0.23 1.12; O(l) -0.02 -4.29 1.12; O(l) 2.68 0.28 1.13"}, "run_times": ["a search for a fragment's layers with the learned potential PET-MAD (84 atoms): 712 s on 16 vCPUs (AMD EPYC).", "anneals by molecular dynamics, and relaxations with a learned potential, and not DFT (70 atoms): 103 s on one shared H100.", "relaxations with a learned potential, and not DFT, 2 runs (70 to 74 atoms): 1 s each on one shared H100.", "rev-vdW-DF2 relaxation of a slab in our DFT code, 9 runs (70 to 74 atoms): 34 to 90 s each on 16 vCPUs (AMD EPYC).", "rev-vdW-DF2 single point on a slab in our DFT code, with a search for lower electronic states, 3 runs (70 to 74 atoms): 15 to 820 s each on 16 vCPUs (AMD EPYC, Intel Xeon).", "a search for a fragment's poses with the learned potential PET-MAD (68 atoms): 298 s on 16 vCPUs (AMD EPYC).", "a search for a fragment's poses among spectators with the learned potential PET-MAD (74 atoms): 216 s on 16 vCPUs (Intel Xeon).", "r²SCAN+rVV10 single point on a slab in our DFT code, with a search for lower electronic states, 2 runs (70 to 74 atoms): 150 to 203 s each on 16 vCPUs (AMD EPYC, Intel Xeon).", "optB88-vdW single point on a slab in our DFT code, with a search for lower electronic states, 2 runs (70 to 74 atoms): 50 to 65 s each on 16 vCPUs (AMD EPYC, Intel Xeon).", "RPBE single point on a slab in our DFT code, with a search for lower electronic states, 2 runs (70 to 74 atoms): 28 to 45 s each on 16 vCPUs (AMD EPYC).", "rev-vdW-DF2 force constants of an adsorbate by finite differences in our DFT code (74 atoms): 249 s on 16 vCPUs (AMD EPYC)."]}